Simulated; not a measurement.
{"formula": "U4Ru7Ge6", "space_group": "Im-3m", "property": "Bader charges", "method": {"name": "r²SCAN, with Bader's analysis of the density", "program": "our DFT code", "known_error": "In our tests on over 100 crystals, our DFT code's and VASP's mean charges of an element differed by 0.01 e in the median, and by about 0.3 e at most, in perchlorates, where our DFT code's match a calculation with all the electrons."}, "notes": ["Sites are numbered by element in the order of the structure's list, and are given only where an element's atoms differ by 0.05 e or more.", "A Bader charge is not an oxidation state: in a salt it's usually smaller, and in an alloy it also counts how the atoms share the space.", "Our own script averages the atoms' charges, and gives any maximum of the density on a bond between two like atoms of a non-metal or metalloid to those atoms.", "Electrons between the atoms, as in an electride, count as an atom's unless the density has a maximum there.", "The values leave out spin–orbit coupling.", "The remaining notes are on the crystal's structure and ground state.", "A partly filled 5f shell has several states in r²SCAN, and a calculation can end in one that is up to 0.1 eV per atom above the lowest, with another gap and another ranking of the magnetic orders. In our tests, r²SCAN's volumes for metals with moments on uranium ran from 4% too small to 7% too large.", "DFT can miss strong correlation in the 5f bands of uranium, so the real states at the Fermi level may be quite different.", "r²SCAN can give a metal moments that are too large, or that the real one lacks, and can choose the wrong order."], "caution": "The crystal's structure or ground state is in some doubt; see the notes after the results.", "values": {"mean_charges_e": {"U": 1.53, "Ru": -0.55, "Ge": -0.37}, "charges_of_unlike_sites_e": {"Ru1": -0.47, "Ru2": -0.57}, "mean_basin_volumes_Å3": {"U": 18.5, "Ru": 17.1, "Ge": 16.1}}, "structure": {"cell": {"a": 8.338}, "sites": [["U", "8c", 0.25, 0.25, 0.25], ["Ru", "2a", 0, 0, 0], ["Ru", "12d", 0.25, 0, 0.5], ["Ge", "12e", 0.313, 0, 0]], "relaxed_in": "r²SCAN", "starting_structure": "a calculated one from the Open Quantum Materials Database"}, "ground_state": {"method": "r²SCAN", "program": "our DFT code", "energy_above_hull_meV_per_atom": 0, "magnetic_order": "ferromagnetic"}, "notes_on_the_results": {"notes": ["The remaining notes are on the crystal's structure and ground state.", "The ground state's moments on uranium are the spins alone, without the orbital moments that spin–orbit coupling brings. The real moments on uranium, and their order, may be quite different, and in many such metals they vanish."]}, "run_times": {"this_property": ["Our DFT code, r²SCAN single point with Bader charges (17 atoms, 7×7×7 k-mesh, spin-polarised): 46 s on 16 vCPUs (AMD EPYC)."]}}